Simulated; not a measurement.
{"formula": "C8H3BrO4Zn", "space_group": "P2_1/c", "property": "effective masses", "method": {"name": "r²SCAN+rVV10 without spin–orbit coupling or phonons, as the bare bands' conductivity masses, averaged over each edge's carriers at 300 K", "program": "The DFT code and BoltzTraP2 26.3.1"}, "notes": ["A carrier's mass is the harmonic mean over directions.", "The distance to the next band is the least at one k-point, among the states within 0.1 eV of the edge.", "Coordinates of k are in the reciprocal axes of the conventional cell.", "The remaining notes are on the crystal's structure and ground state.", "The gap in r²SCAN+rVV10 is typically 20 to 30% too narrow, by our tests."], "caution": "Some of these results are doubtful; see the notes after them.", "structure": {"cell": {"a": 4.65, "b": 15.316, "c": 11.474, "beta": 96.25}, "sites": [["Zn", "4e", 0.2085, 0.1003, 0.0133], ["H", "4e", 0.073, 0.692, 0.7732], ["H", "4e", 0.124, 0.0481, 0.4866], ["H", "4e", 0.3186, 0.5171, 0.1791], ["C", "4e", 0.2186, 0.542, 0.6776], ["C", "4e", 0.2533, 0.6613, 0.8248], ["C", "4e", 0.258, 0.7105, 0.4553], ["C", "4e", 0.2937, 0.08, 0.5427], ["C", "4e", 0.36, 0.5829, 0.7864], ["C", "4e", 0.3737, 0.702, 0.9273], ["C", "4e", 0.405, 0.1578, 0.5044], ["C", "4e", 0.4052, 0.0434, 0.6483], ["O", "4e", 0.0065, 0.1972, 0.0794], ["O", "4e", 0.03, 0.0695, 0.8608], ["O", "4e", 0.3536, 0.0189, 0.1332], ["O", "4e", 0.4164, 0.6539, 0.5095], ["Br", "4e", 0.2626, 0.1929, 0.3506]], "relaxed_in": "r²SCAN+rVV10", "starting_structure": "a measured one from the Crystallography Open Database"}, "values": {"electron_mass_mₑ": 7.5, "electron_masses_by_direction_mₑ": {"normal to the ab plane": 5.3, "along b": 7.7, "along a": 13}, "electron_density_of_states_mass_mₑ": 7.1, "effective_density_of_conduction_states_at_300_K_per_cm3": 4.8e+20, "conduction_bottom_at": "Γ", "distance_to_the_next_conduction_band_eV": 0.0, "hole_mass_mₑ": 3.6, "hole_masses_by_direction_mₑ": {"at 3° from the normal to the bc plane": 1.5, "along b": 8.2, "at 3° from c": 16}, "hole_density_of_states_mass_mₑ": 4.3, "effective_density_of_valence_states_at_300_K_per_cm3": 2.2e+20, "valence_top_at": "zone-boundary point k = (0.5, 0, 0)", "distance_to_the_next_valence_band_eV": 0.0}, "ground_state": {"method": "r²SCAN+rVV10", "program": "dft", "energy_above_hull_meV_per_atom": 231, "magnetic_order": "none"}, "notes_on_the_results": {"notes": ["The remaining notes are on the crystal's structure and ground state.", "Its volume ends 6% smaller than in the measured structure from which it began."], "on_the_method": {"known_error": "We have no test on bands as narrow as its electrons' and holes', whose masses depend strongly on the functional, and whose real carriers often hop as small polarons."}}, "run_times": {"this_property": ["r²SCAN+rVV10 single point with band energies, 6 runs (68 atoms, 12 k-points): from 10 s (bands at 1 k-point) to 3.7 min (bands at 320 k-points) on 16 vCPUs (AMD EPYC), summing to 11 min.", "BoltzTraP2, band interpolation and Boltzmann transport (68 atoms, 12 bands, 441 irreducible k-points): 5 s on 4 vCPUs (AMD EPYC).", "Together these used 2.9 vCPU-hours."]}}